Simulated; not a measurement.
{"material": "amorphous SiO₂/largely crystalline HfO₂ with an oxide layer of 50% Ca and 50% Mg, at 10.9×10¹⁴ cations/cm²", "family": "thinner and thicker dipole layers between amorphous silica and largely crystalline hafnia", "design": {"dopant": "Ca", "codopant": "Mg", "share": 50, "cations": 12}, "added_cations_1e14_per_cm2": {"Ca": 5.44, "Mg": 5.44}, "method": "Learned potentials made this structure. NEP89 quenched the two films, and PET-MAD relaxed them, and then, with every mass set to 25 u, melted the middle of the stack at 5000 K, held it at 3200 K for 4.5 ps, cooled it to 1400 K in 9 ps and then to 100 K, and relaxed it. r²SCAN at 500 eV (PAW, Γ point, dipole correction) then relaxed it for up to 12 steps, towards 0.12 eV/Å. Atoms tagged 0 stayed where the potentials put them, and those tagged 2 moved as one body. The undoped stacks' and crystalline oxides' values were calculated beforehand in the DFT code, with the same PAW files. A threshold shift is the vacuum step of a blank, which is the same stack with a layer of HfO₂, less this stack's. The blank's layer has as many cations as this one. What HSE06 adds to the blank is taken from a blank with eight. No cell was tested for whether bonds still join the silica to the hafnia.", "check_against_measurements": "At this dose the method failed its check. With La, Al and Y, mean shifts from the blank were 0.37 V off, where predicting no shift gives 0.29, though the three came out in the measured order. From the stack with no layer, which wasn't the check's zero, they were 0.20 V off. The measured values were interpolated or scaled from other doses, and the other elements and quantities are unchecked at this one. No measured shift was compared for Ca. Measured with Mg alone, in other stacks: −0.2 V (Ritzenthaler et al., ICICDT 2015) and −0.5 V (Sato et al., VLSI Symposium 2008), both at unknown doses.", "limits": "There is no silicon channel, gate metal or fixed charge, and the layer was put at the interface by hand. The potentials have no explicit long-range electrostatics. PET-MAD's energies favour large dipoles more than r²SCAN's do, so it probably exaggerates differences between layers. The slab's free faces can set its gap. The melt's height is fixed by an assumed volume for each oxide, which the added thickness mostly repeats.", "note": "This is one small glass. Its step scatters from glass to glass by 0.6 to 1.2 V, depending on the layer, so only the mean of many is a prediction. A state's shares are as the DFT code divides it among the atoms, and another division would give other shares.", "zero_of_the_shifts": "The blank only adds HfO₂ to HfO₂, which should shift nothing, yet its vacuum step lies 0.41 ± 0.05 V from that of the stack with no layer, for an unknown cause. So the zero of these shifts is unsure by about that much, and those from the blank were mostly more negative than the measured ones.", "threshold_shift_of_all_cells_V": {"mean": -1.0, "standard_error": 0.08, "cells": 127, "mean_from_the_stack_with_no_layer": -0.579}, "r2SCAN": {"vacuum_step_hafnia_less_silica_eV": -0.233, "slab_gap_eV": 4.164, "highest_filled_state_shares": {"O": 0.94, "Si": 0.0, "Hf": 0.05, "Mg": 0.0, "Ca": 0.0}, "lowest_empty_state_shares": {"O": 0.66, "Si": 0.14, "Hf": 0.04, "Mg": 0.08, "Ca": 0.07}, "threshold_shift_V": -1.12, "largest_force_left_eV_per_angstrom": 0.07, "dopants": {"Ca": {"effective_coordination_number": 5.64, "oxygen_bond_angstrom": 2.39, "share_of_its_oxygens_on_Si": 0.66, "share_of_its_oxygens_on_Hf": 0.53}, "Mg": {"effective_coordination_number": 4.16, "oxygen_bond_angstrom": 1.988, "share_of_its_oxygens_on_Si": 0.64, "share_of_its_oxygens_on_Hf": 0.48}}, "Si_O_Si_bridges": 37, "oxygens_on_one_Si": 22, "O_O_bonds": 0}, "structure_from_the_learned_potentials": {"cell_angstrom": [10.5, 10.5, 29.0], "elements": "O O O O Si Si O Si Si Si Si O O Si O O O O Si O O O Si O O O Si Si O Si Si Si Si O O O O Si O O O Si O Si O O O O Si O O O O O O Si Si O Si O O O O O Si O O O O Si O O Hf O O O O O O O O O O O O O O Hf O Hf O Hf O O Hf O O O O O Hf Hf O Hf O O O O O Hf O Hf Hf Hf O Hf O Hf O Hf O O O O O O Hf Hf Hf O Hf O O O Hf Hf Hf O O O O Hf Hf O Mg O O O O Mg Mg Ca O O Mg Ca O O Mg Ca Ca Ca O O O Mg Ca O", "tags": "111001101011111101001001001001000101011101111011100000110100111010100101112111121122211222112212121121212222222112221212121211122212112121121112111111111111111111111111", "positions_angstrom": [[5.205, 7.211, 13.986], [10.245, 10.349, 11.895], [1.814, 7.11, 18.979], [1.158, 9.436, 7.143], [10.282, 9.322, 7.949], [7.774, 2.738, 11.574], [2.728, 6.55, 15.031], [3.871, 9.848, 6.457], [4.025, 6.105, 14.144], [7.702, 5.45, 6.409], [4.138, 0.113, 9.311], [3.598, 5.6, 12.627], [1.579, 5.165, 11.004], [7.469, 10.041, 15.26], [6.114, 9.313, 12.229], [7.735, 5.654, 15.894], [6.388, 6.367, 6.209], [0.783, 1.181, 14.336], [8.786, 3.986, 8.802], [4.925, 8.612, 6.287], [10.279, 4.384, 9.257], [4.45, 1.598, 8.779], [5.206, 7.167, 6.97], [5.561, 10.06, 9.832], [5.641, 7.363, 8.535], [8.546, 9.056, 5.369], [2.617, 6.292, 11.52], [4.771, 2.083, 7.265], [7.656, 3.997, 5.674], [1.335, 4.267, 9.672], [1.164, 9.407, 5.531], [3.706, 4.853, 7.865], [9.131, 0.048, 5.772], [4.768, 4.977, 9.141], [3.899, 6.18, 6.93], [3.393, 2.024, 14.66], [9.299, 10.493, 7.402], [8.181, 4.061, 16.188], [4.161, 2.858, 11.309], [1.665, 7.423, 12.196], [9.624, 7.906, 7.489], [9.604, 9.277, 10.92], [3.595, 6.968, 10.387], [1.993, 2.281, 13.965], [3.103, 0.421, 10.54], [0.422, 7.996, 5.123], [2.048, 1.741, 12.371], [6.065, 6.182, 10.993], [5.079, 6.509, 9.793], [3.931, 3.467, 7.034], [6.352, 2.299, 7.133], [4.395, 0.877, 6.222], [0.125, 0.099, 5.066], [2.744, 9.601, 5.272], [8.043, 9.41, 10.495], [2.862, 2.035, 11.004], [9.46, 7.758, 5.853], [9.617, 7.868, 11.807], [7.792, 2.586, 6.48], [8.871, 6.288, 5.633], [7.929, 3.488, 10.103], [7.207, 1.195, 11.359], [6.678, 3.549, 12.428], [8.246, 1.367, 5.49], [6.692, 10.171, 11.013], [8.867, 2.793, 7.691], [1.823, 2.75, 9.939], [2.251, 5.004, 8.564], [7.91, 5.144, 8.014], [0.18, 7.407, 13.01], [3.472, 9.816, 8.045], [10.478, 9.266, 9.545], [10.344, 0.995, 16.264], [5.741, 7.898, 16.846], [1.459, 9.501, 23.932], [3.389, 1.073, 18.096], [8.489, 7.767, 17.74], [9.466, 3.74, 15.301], [8.554, 3.964, 17.782], [6.702, 6.002, 23.934], [0.154, 9.25, 19.397], [0.917, 9.91, 16.701], [1.774, 7.75, 22.115], [9.517, 9.506, 23.882], [9.513, 6.01, 23.889], [5.736, 0.036, 18.805], [2.37, 4.507, 17.973], [5.554, 0.753, 23.503], [4.304, 4.26, 21.922], [8.146, 6.006, 22.412], [3.194, 9.636, 20.197], [3.73, 7.848, 19.466], [4.304, 0.753, 21.917], [7.03, 4.255, 22.119], [5.818, 6.029, 16.447], [7.029, 0.754, 22.118], [9.174, 1.033, 17.892], [4.26, 6.013, 23.88], [7.474, 5.42, 20.132], [0.508, 3.562, 19.546], [5.558, 4.254, 23.506], [1.966, 2.502, 18.456], [7.028, 7.754, 22.121], [5.558, 4.738, 20.018], [1.777, 0.753, 22.115], [9.556, 0.754, 21.928], [9.516, 2.504, 23.883], [6.703, 9.504, 23.934], [1.774, 4.257, 22.109], [2.892, 9.502, 22.398], [4.261, 9.505, 23.872], [9.62, 0.504, 19.782], [1.952, 8.333, 15.825], [0.311, 0.752, 23.509], [9.555, 4.257, 21.93], [5.554, 7.754, 23.507], [0.967, 1.042, 19.29], [0.312, 4.253, 23.51], [5.661, 7.669, 19.471], [0.309, 7.751, 23.513], [7.194, 10.134, 16.854], [1.458, 5.999, 23.933], [8.092, 9.619, 20.106], [1.459, 2.506, 23.926], [10.204, 5.938, 19.683], [5.367, 5.152, 18.113], [4.45, 1.11, 19.851], [2.894, 6.004, 22.401], [8.144, 9.504, 22.411], [4.261, 2.505, 23.871], [9.081, 4.19, 19.679], [6.703, 2.504, 23.93], [7.86, 8.552, 14.689], [3.048, 2.599, 20.289], [8.146, 2.504, 22.409], [10.305, 7.56, 18.549], [2.893, 2.506, 22.396], [5.663, 2.782, 19.674], [8.443, 2.347, 20.244], [9.556, 7.751, 21.928], [3.552, 5.868, 20.296], [1.688, 5.224, 19.627], [6.952, 8.848, 18.529], [4.303, 7.753, 21.919], [10.045, 4.149, 13.49], [3.151, 8.666, 17.553], [9.988, 6.106, 13.625], [4.765, 4.94, 15.006], [1.024, 2.501, 16.694], [5.039, 9.16, 13.843], [8.964, 7.302, 15.799], [5.48, 2.672, 14.286], [0.352, 7.05, 16.598], [9.184, 2.74, 12.369], [1.882, 9.979, 18.582], [7.112, 1.881, 18.017], [1.405, 3.773, 13.95], [6.036, 0.127, 14.688], [5.384, 4.275, 11.192], [1.232, 4.788, 15.978], [7.222, 7.349, 12.687], [4.617, 10.215, 16.627], [0.531, 8.496, 14.155], [3.242, 9.348, 14.642], [6.889, 3.108, 16.021], [9.64, 1.051, 13.229], [1.853, 9.972, 12.853], [8.742, 0.552, 14.912]]}, "structure_after_r2SCAN": {"cell_angstrom": [10.5, 10.5, 29.0], "elements": "O O O O Si Si O Si Si Si Si O O Si O O O O Si O O O Si O O O Si Si O Si Si Si Si O O O O Si O O O Si O Si O O O O Si O O O O O O Si Si O Si O O O O O Si O O O O Si O O Hf O O O O O O O O O O O O O O Hf O Hf O Hf O O Hf O O O O O Hf Hf O Hf O O O O O Hf O Hf Hf Hf O Hf O Hf O Hf O O O O O O Hf Hf Hf O Hf O O O Hf Hf Hf O O O O Hf Hf O Mg O O O O Mg Mg Ca O O Mg Ca O O Mg Ca Ca Ca O O O Mg Ca O", "tags": "111001101011111101001001001001000101011101111011100000110100111010100101112111121122211222112212121121212222222112221212121211122212112121121112111111111111111111111111", "positions_angstrom": [[5.19, 7.239, 13.93], [10.222, 10.414, 11.841], [1.834, 7.185, 18.929], [1.158, 9.436, 7.143], [10.282, 9.322, 7.949], [7.731, 2.764, 11.553], [2.712, 6.586, 14.96], [3.871, 9.848, 6.457], [4.016, 6.132, 14.099], [7.702, 5.45, 6.409], [4.125, 0.119, 9.31], [3.593, 5.624, 12.576], [1.57, 5.158, 10.99], [7.465, 10.101, 15.186], [6.164, 9.306, 12.191], [7.737, 5.732, 15.823], [6.388, 6.367, 6.209], [0.769, 1.223, 14.283], [8.786, 3.986, 8.802], [4.925, 8.612, 6.287], [10.268, 4.422, 9.237], [4.45, 1.598, 8.779], [5.206, 7.167, 6.97], [5.539, 10.056, 9.826], [5.641, 7.363, 8.535], [8.546, 9.056, 5.369], [2.592, 6.311, 11.482], [4.771, 2.083, 7.265], [7.656, 3.997, 5.674], [1.319, 4.272, 9.655], [1.164, 9.407, 5.531], [3.706, 4.853, 7.865], [9.131, 0.048, 5.772], [4.77, 4.987, 9.13], [3.899, 6.18, 6.93], [3.384, 2.049, 14.583], [9.299, 10.493, 7.402], [8.188, 4.141, 16.124], [4.1, 2.895, 11.233], [1.638, 7.45, 12.13], [9.624, 7.906, 7.489], [9.589, 9.331, 10.879], [3.572, 6.977, 10.344], [1.976, 2.325, 13.916], [3.072, 0.433, 10.52], [0.422, 7.996, 5.123], [2.005, 1.777, 12.324], [6.039, 6.202, 11.001], [5.07, 6.515, 9.788], [3.931, 3.467, 7.034], [6.352, 2.299, 7.133], [4.395, 0.877, 6.222], [0.125, 0.099, 5.066], [2.744, 9.601, 5.272], [8.05, 9.487, 10.393], [2.812, 2.051, 10.958], [9.46, 7.758, 5.853], [9.587, 7.928, 11.764], [7.792, 2.586, 6.48], [8.871, 6.288, 5.633], [7.919, 3.505, 10.087], [7.166, 1.222, 11.336], [6.635, 3.566, 12.411], [8.246, 1.367, 5.49], [6.696, 10.191, 10.976], [8.867, 2.793, 7.691], [1.762, 2.736, 9.885], [2.251, 5.004, 8.564], [7.91, 5.144, 8.014], [0.16, 7.453, 12.951], [3.472, 9.816, 8.045], [10.501, 9.266, 9.534], [10.338, 1.044, 16.212], [5.736, 7.952, 16.758], [1.48, 9.568, 23.847], [3.399, 1.121, 18.009], [8.528, 7.868, 17.676], [9.464, 3.805, 15.231], [8.582, 4.047, 17.708], [6.722, 6.069, 23.849], [0.186, 9.33, 19.34], [0.902, 9.951, 16.625], [1.794, 7.817, 22.03], [9.538, 9.572, 23.797], [9.534, 6.077, 23.804], [5.757, 0.115, 18.73], [2.379, 4.584, 17.873], [5.575, 0.82, 23.418], [4.325, 4.327, 21.837], [8.167, 6.073, 22.327], [3.218, 9.713, 20.113], [3.751, 7.91, 19.405], [4.324, 0.82, 21.832], [7.05, 4.322, 22.034], [5.815, 6.088, 16.379], [7.049, 0.821, 22.033], [9.157, 1.076, 17.819], [4.28, 6.08, 23.795], [7.497, 5.485, 20.053], [0.535, 3.635, 19.445], [5.578, 4.321, 23.421], [1.989, 2.57, 18.355], [7.048, 7.821, 22.036], [5.578, 4.789, 19.96], [1.798, 0.82, 22.03], [9.577, 0.821, 21.843], [9.536, 2.571, 23.798], [6.723, 9.571, 23.849], [1.795, 4.324, 22.024], [2.912, 9.569, 22.313], [4.281, 9.572, 23.786], [9.635, 0.58, 19.709], [1.961, 8.377, 15.782], [0.332, 0.819, 23.424], [9.576, 4.324, 21.844], [5.574, 7.82, 23.422], [0.97, 1.124, 19.182], [0.333, 4.32, 23.425], [5.677, 7.764, 19.382], [0.33, 7.818, 23.428], [7.186, 10.188, 16.775], [1.479, 6.066, 23.848], [8.115, 9.685, 20.03], [1.479, 2.573, 23.841], [10.231, 6.0, 19.616], [5.404, 5.221, 18.053], [4.451, 1.164, 19.769], [2.915, 6.071, 22.316], [8.165, 9.571, 22.326], [4.282, 2.572, 23.786], [9.113, 4.265, 19.605], [6.723, 2.571, 23.845], [7.866, 8.613, 14.623], [3.063, 2.672, 20.193], [8.167, 2.571, 22.324], [10.33, 7.636, 18.513], [2.914, 2.572, 22.311], [5.675, 2.845, 19.603], [8.471, 2.418, 20.156], [9.577, 7.818, 21.843], [3.592, 5.924, 20.202], [1.723, 5.285, 19.538], [6.978, 8.929, 18.462], [4.324, 7.82, 21.834], [10.036, 4.19, 13.422], [3.151, 8.722, 17.473], [9.966, 6.141, 13.533], [4.756, 4.966, 14.951], [1.027, 2.548, 16.608], [5.041, 9.193, 13.786], [8.973, 7.387, 15.764], [5.477, 2.68, 14.296], [0.372, 7.101, 16.547], [9.146, 2.778, 12.334], [1.901, 10.053, 18.511], [7.123, 1.965, 17.971], [1.397, 3.818, 13.888], [6.033, 0.18, 14.605], [5.288, 4.337, 11.28], [1.195, 4.849, 15.908], [7.226, 7.343, 12.696], [4.633, 10.251, 16.566], [0.512, 8.536, 14.095], [3.234, 9.38, 14.569], [6.901, 3.181, 15.973], [9.624, 1.102, 13.187], [1.83, 10.022, 12.834], [8.733, 0.614, 14.856]]}, "run_times": ["melt and quench of 2 cells with the learned potential PET-MAD, 64 runs (168 atoms): 3,122 to 6,261 s each on 4 vCPUs (AMD EPYC, Intel Xeon).", "r²SCAN relaxation, 127 runs (168 atoms): 114 to 1,164 s each on 16 vCPUs (AMD EPYC, Intel Xeon).", "HSE06 single point, 4 runs (168 atoms): 612 to 856 s each on 16 vCPUs (AMD EPYC, Intel Xeon)."]}